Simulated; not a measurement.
{"formula": "CoSb3", "space_group": "Im-3", "property": "the elastic constants, and the bulk, shear and Young's moduli", "method": {"name": "small strains, starting from the crystal as relaxed in PBE+U (U = 3.32 eV on Co)", "program": "our DFT code", "run_in": "PBE+U", "as_run": ["Our DFT code strained the relaxed crystal, in PBE+U."], "in_general": "The cell is strained slightly along each independent direction, its atoms are relaxed, and the elastic constants are read from the stresses, in the ground state's own method and magnetic order. The moduli are Hill's means for a dense polycrystal at 0 K. They say how a perfect crystal gives at first, and nothing of when it yields or breaks. Our DFT code, VASP or ABINIT gives the forces and stresses, and our own scripts fit the constants to them. Outside our DFT code they also relax the atoms, and they correct VASP's stress for its cutoff."}, "notes": ["Our DFT code strained the relaxed crystal, in PBE+U."], "structure": {"cell": {"a": 9.112}, "sites": [["Co", "8c", 0.25, 0.25, 0.25], ["Sb", "24g", 0, 0.1589, 0.3342]], "relaxed_in": "PBE+U (U = 3.32 eV on Co)", "starting_structure": "a measured one from the Crystallography Open Database"}, "values": {"bulk_modulus_in_GPa": 83, "shear_modulus_in_GPa": 57, "Young's_modulus_in_GPa": 139}, "notes_on_the_results": {"notes": ["Elastic constants in GPa (atoms relaxed under strains of about 1%): C₁₁ = 179, C₁₂ = 35.4, C₄₄ = 49.0.", "A polycrystal, by Hill's mean: bulk modulus 83.2 GPa, shear modulus 57.1 GPa, Young's modulus 139 GPa, Poisson's ratio 0.22."]}, "run_times": {"this_calculation": ["Our DFT code, PBE+U relaxation in a fixed cell for the elastic constants, 2 runs (16 atoms, 9×9×9 k-mesh, 4 steps): 2.2 to 4.2 min each on 16 vCPUs (AMD EPYC)."]}}